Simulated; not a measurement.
{"formula": "Mg4VPd15", "space_group": "P4/mmm", "property": "Bader charges", "method": {"name": "r²SCAN, with Bader's analysis of the density", "program": "our DFT code", "known_error": "In our tests on over 100 crystals, our DFT code's and VASP's mean charges of an element differed by 0.01 e in the median, and by about 0.3 e at most, in perchlorates, where our DFT code's match a calculation with all the electrons."}, "notes": ["Sites are numbered by element in the order of the structure's list, and are given only where an element's atoms differ by 0.05 e or more.", "A Bader charge is not an oxidation state: in a salt it's usually smaller, and in an alloy it also counts how the atoms share the space.", "Our own script averages the atoms' charges, and gives any maximum of the density on a bond between two like atoms of a non-metal or metalloid to those atoms.", "Electrons between the atoms, as in an electride, count as an atom's unless the density has a maximum there.", "The remaining notes are on the crystal's structure and ground state.", "r²SCAN can give a metal moments that are too large, or that the real one lacks, and can choose the wrong order."], "structure": {"cell": {"a": 3.912, "c": 19.653}, "sites": [["Mg", "2g", 0, 0, 0.1987], ["Mg", "2g", 0, 0, 0.3988], ["V", "1a", 0, 0, 0], ["Pd", "1c", 0.5, 0.5, 0], ["Pd", "2e", 0, 0.5, 0.5], ["Pd", "2h", 0.5, 0.5, 0.1972], ["Pd", "2h", 0.5, 0.5, 0.3996], ["Pd", "4i", 0, 0.5, 0.0955], ["Pd", "4i", 0, 0.5, 0.2985]], "relaxed_in": "r²SCAN", "starting_structure": "a calculated one from the Alexandria database"}, "values": {"mean_charges_e": {"Mg": 1.62, "V": 1.3, "Pd": -0.52}, "charges_of_unlike_sites_e": {"Pd1": -0.37, "Pd2": -0.53, "Pd3": -0.58, "Pd4": -0.55, "Pd5": -0.48, "Pd6": -0.54}, "mean_basin_volumes_Å3": {"Mg": 5.4, "V": 10.0, "Pd": 18.0}}, "ground_state": {"method": "r²SCAN", "program": "our DFT code", "energy_above_hull_meV_per_atom": 9, "magnetic_order": "antiferromagnetic"}, "run_times": {"this_property": ["Our DFT code, r²SCAN single point with Bader charges (40 atoms, 200 k-points, spin-polarised): 5.5 min on 16 vCPUs (Intel Xeon)."]}}